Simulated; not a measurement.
{"formula": "CuAsOSe", "space_group": "P2_1", "property": "refractive index and optical absorption", "method": {"name": "r²SCAN by independent particles, moved to HSE06's gap, without excitons, local fields, phonons or spin–orbit coupling", "program": "dft", "known_error": "In our tests on 54 crystals with direct gaps over 1.2 eV, it missed the refractive index measured below the gap by 3% on average, while Abbe numbers were about a quarter too high, and absorption near the edge was often only half the measured."}, "notes": ["The onsets share the error of HSE06's gap. In our tests on 80 compounds of Cu or Ag, HSE06 missed the measured gap by 0.35 eV on average, and was usually too narrow.", "Coordinates of k are in the reciprocal axes of the conventional cell.", "The remaining notes are on the crystal's structure and ground state.", "r²SCAN puts Cu's and Ag's filled d levels too high, so such a compound's gap is typically 0.6 to 1.1 eV too narrow, and can close."], "caution": "Some of these results are doubtful; see the notes after them.", "structure": {"cell": {"a": 6.428, "b": 4.37, "c": 10.616, "beta": 89.7}, "sites": [["Cu", "2a", 0.028, 0, 0.0753], ["Cu", "2a", 0.3506, 0.764, 0.9642], ["As", "2a", 0.1614, 0.368, 0.4606], ["As", "2a", 0.3985, 0.1249, 0.707], ["O", "2a", 0.0958, 0.973, 0.4816], ["O", "2a", 0.3003, 0.4248, 0.6058], ["Se", "2a", 0.0804, 1.0129, 0.8377], ["Se", "2a", 0.4117, 0.9856, 0.1618]], "relaxed_in": "r²SCAN", "starting_structure": "a calculated one from the Open Quantum Materials Database"}, "values": {"refractive_index_at_long_wavelengths": 2.72, "electronic_permittivity": 7.42, "refractive_index_at_589_nm": 3.21, "refractive_index_at_589_nm_by_polarisation": {"at 14° from c": 3.08, "along b": 3.17, "at 15° from a": 3.39}, "birefringence_at_long_wavelengths": 0.16, "birefringence_at_589_nm": 0.311, "abbe_number": null, "onset_of_direct_absorption_at_1_per_μm_eV": 1.87, "onset_above_band_gap_eV": 0.2, "onset_of_direct_absorption_at_10_per_μm_eV": 2.61, "direct_absorption_at_589_nm_per_μm": 4.7, "efficiency_of_an_ideal_solar_cell_0.5_μm_thick_by_direct_absorption_percent": 23.6}, "ground_state": {"method": "r²SCAN", "program": "dft", "energy_above_hull_meV_per_atom": 83, "magnetic_order": "none"}, "notes_on_the_results": {"notes": ["Every transition is moved up by 0.74 eV, which makes the least direct gap 1.70 eV, as in HSE06. The band gap in HSE06 is 1.67 eV, and without phonons nothing is absorbed between the two.", "The transition across r²SCAN's least direct gap, at a point near k = (0.13, 0, 0.46), is weak: its Kane energy 2|p|²/m is 0.02 eV, as a mean over polarisations. The first transition at that point whose mean Kane energy is 1 eV or more lies 2.00 eV higher.", "Some polarisation reaches 1 per μm at 1.80 eV, and at 2.01 eV all of them do, a spread of 0.21 eV. The first polarisation lies along b and the last nearly perpendicular to the ab plane, 90° apart.", "Up to 9 eV, the mean ε₂, smoothed by 0.1 eV, has peaks of 8.5 at 3.9 eV and 7.2 at 6.9 eV.", "Light of 589 nm lies above the direct gap, so the index there is the real part of a complex one, which we haven't tested and which can change fast with the wavelength. The mean index rises by 0.1453 from 656 to 486 nm, for an Abbe number of 15.2, which doesn't count, since the crystal absorbs at or near those wavelengths.", "Sunlight (AM1.5G) offers 23.4 mA/cm² above the band gap of 1.67 eV, of which a film 500 nm thick on a mirror, with no reflection at its front, absorbs 18.8. With only the radiative loss of a perfect absorber with that gap, a film's efficiency would be 23.6%.", "The remaining notes are on the crystal's structure and ground state.", "The crystal's relaxation moved far from the starting structure."]}, "run_times": {"this_property": ["HSE06 single point with band energies (16 atoms, 72 k-points, bands at 5 k-points): 65 s on 16 vCPUs (AMD EPYC).", "r²SCAN single point with independent-particle optics (16 atoms, 120 k-points, 60-point k-mesh for the optics, 171 bands, k·p interpolation between the k-points): 41 s on 16 vCPUs (AMD EPYC).", "r²SCAN single point with independent-particle optics (16 atoms, 120 k-points, 1 k-point for the optics, 23 empty bands): 33 s on 16 vCPUs (AMD EPYC).", "Together these used 37 vCPU-minutes."]}}